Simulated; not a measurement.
{"formula": "Li2Ca(CO3)2", "space_group": "R-3", "property": "spin–orbit splittings at the band edges", "method": {"name": "r²SCAN with spin–orbit coupling", "program": "dft", "known_error": "In our tests on 11 semiconductors with no atom heavier than tellurium, r²SCAN's split-off energies were typically 5% under the measured ones (in Carrier and Wei, arXiv:cond-mat/0403409), while its gaps are usually too narrow, and its spin splittings have had only one test against measurement (Sakano et al., arXiv:1205.3005)."}, "notes": ["The bands, and so the gap, were made self-consistent with spin–orbit coupling, with no atom moved.", "The crystal has an inversion, which with time reversal keeps every level twofold, so no band's spins are split.", "Coordinates of k are in the reciprocal axes of the conventional cell.", "The remaining notes are on the crystal's structure and ground state.", "The gap in r²SCAN+rVV10 is typically 20 to 30% too narrow, by our tests."], "structure": {"cell": {"a": 4.807, "c": 17.131}, "sites": [["Li", "6c", 0, 0, 0.2006], ["Ca", "3a", 0, 0, 0], ["C", "6c", 0, 0, 0.4203], ["O", "18f", 0.003, 0.2692, 0.4204]], "relaxed_in": "r²SCAN+rVV10", "starting_structure": "a calculated one, made by putting other elements into a structure from the Materials Project or the Crystallography Open Database and relaxing it with the learned potential PET-OMat"}, "values": {"r²SCAN_gap_without_the_coupling_eV": 5.21, "r²SCAN_gap_with_the_coupling_eV": 5.21, "valence_top_at": "near k = (0.58, −0.18, 0.51)", "conduction_bottom_at": "zone-boundary point k = (0, 0, 1.5)", "valence_spin_splitting_meV": 0, "valence_spin_splitting_coefficient_α_eV_Å": 0, "conduction_spin_splitting_meV": 0, "conduction_spin_splitting_coefficient_α_eV_Å": 0}, "ground_state": {"method": "r²SCAN+rVV10", "program": "dft", "energy_above_hull_meV_per_atom": 40, "magnetic_order": "none"}, "notes_on_the_results": {"notes": ["Without the coupling, neither edge is a threefold level that lies clear of the other bands, so no split-off energy is given."]}, "run_times": {"this_property": ["r²SCAN single point, 2 runs (11 atoms): 6 s (81 k-points) and 10 s (320 k-points) on 4 vCPUs (Intel Xeon).", "r²SCAN single point with band energies, 3 runs (11 atoms, 81 k-points): from 8 s (bands at 38 k-points) to 13 s (bands at 140 k-points) on 4 vCPUs (Intel Xeon), summing to 31 s.", "r²SCAN+SOC single point with band energies (11 atoms, 81 k-points, with a search for the band edges over many further k-points): 17 s on 16 vCPUs (Intel Xeon).", "Together these used 7.7 vCPU-minutes."]}}